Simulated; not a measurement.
{"step": "Si–Si + H₂ → Si–H + H–Si", "site": "a vacancy of O", "place": "8.0 Å into the amorphous SiO₂ from interface 1, monolayer MoS₂ under amorphous SiO₂", "stack": "amorphous SiO₂ on monolayer MoS₂", "series": ["the reactions of one O vacancy (at O97, a vacancy of O) in a stack of amorphous SiO₂ on monolayer MoS₂, by the reagent", "the step Si–Si + H₂ → Si–H + H–Si, at the O vacancy of amorphous SiO₂ in a stack of amorphous SiO₂ on monolayer MoS₂, by its depth at interface 1, monolayer MoS₂ under amorphous SiO₂"], "model": "The clean cell has 183 atoms and is 12.7 × 11.0 Å in the plane. It repeats 6 Å of monolayer MoS₂ and 16 Å of amorphous SiO₂, with no vacuum. The periodic stack alternates unstrained monolayer MoS₂ with amorphous SiO₂, whose outermost O atoms are 14 Å apart, across van der Waals gaps. The oxide's faces have 2.9 hydroxyl groups per nm². The oxide was melted and quenched alone, between flat walls, on the learned potential NEP89, and then annealed on the learned potential PET-MAD, while a restraint kept the film from polarising along the normal. This one was chosen from 8 that r²SCAN+rVV10 relaxed, by their energies, gaps, built-in fields and odd coordinations. r²SCAN+rVV10 aged it by keeping whichever of 84 local disturbances lowered it, and relaxed its atoms and its period. It is one model of many possible local structures.", "method": "Plane-wave PAW DFT in our DFT code, with waves that fade out about a cutoff of 510 eV and end at 561, the one k-point (¼, ¼, ¼) and 0.01 eV of Gaussian smearing. A model of springs sketched routes for this step, with its possible partners and the sides from which they meet. A learned potential followed those, and proposed 3 routes. The meta-GGA r²SCAN took a single point at each one's top, and relaxed the ends of the lowest 1, with all atoms free in a fixed lattice. It ran a climbing-image nudged elastic band of five inner images on 1 of them. The screened hybrid HSE06 then relaxed that route's ends and band again. The values in the double range-separated hybrid HISS are single points on HSE06's structures. The values in the GGA RPBE are single points on r²SCAN's structures. In this stack r²SCAN has rVV10 and HSE06 has D3(BJ), and the others have no dispersion. The periodic images of each stage's fitted dipole are removed by this study's own model of layered dielectrics. In the model that corrects for periodic images, the sheet has its bulk crystal's permittivities over one layer's spacing, and a further 0.6 Å of vacuum, with smoothed edges, parts it from the insulator on each side. That width was fitted to the far atoms' potentials in 58 charged states of such stacks with glasses, and in five with h-BN. Every functional's start, top and end were solved with a search for lower electronic states. This is one step at one site of one model, and another mechanism can be lower. The energies have no vibrations, tunnelling or temperature.", "known_errors": "Against 10 measured activation energies of H₂'s reaction with dangling bonds and of the H's loss, with zero-point terms, HSE06 was 0.35 eV off on average (16% of their size). That missed our marks, but beat predicting no change between like cases. The others' mean misses were: HISS 0.36 eV (17%), r²SCAN 0.39 eV (18%). At the Si and Ge of a channel, its barriers counted from H₂ in the gas were on average 0.33 eV too low (21%), and its energies to free an H atom 0.48 eV too high (18%). Some of the measured barriers count from H₂ dissolved in the oxide, which could move that first error by 0.1 eV (6%) either way. Those are all in Si, SiGe, SiC or SiO₂, and no other material's, passivant's or step's energy was checked. In 162 cases drawn at random, a wider search from another seed found a top over 0.1 eV lower in r²SCAN for 11, by up to 1.05 eV (65% of its barrier). In 124 cases, VASP's r²SCAN barrier on the same structures differed by 0.01 eV on average (0.9%). A site alone was relaxed once from the clean stack's structure, with no search for lower forms. ", "notes": ["In HSE06 and r²SCAN an atom over 5 Å away moves by over 0.4 Å between the ends, so the energies may include a change in the stack itself."], "conventions": "The reaction energy is the end's less the start's. Each is this route's own local minimum, with the reactants or the products side by side, and their lowest form can lie well under it. Atoms keep their numbers in the clean stack, but for added ones and the site's own H, which follow those, and z runs across the layers. Each near atom is given in one periodic image, so a bond may cross the cell's edge. An IAO charge is an atom's charge in our DFT code's intrinsic atomic orbitals.", "bonds_in_HSE06": {"broken": ["Si55–Si73", "H184–H185"], "formed": ["Si55–H184", "Si73–H185"]}, "barrier_eV": {"HSE06": 2.13, "HISS": 2.24, "r²SCAN": 2.11, "RPBE": 1.87}, "reverse_barrier_eV": {"HSE06": 3.11, "HISS": 3.46, "r²SCAN": 3.03, "RPBE": 3.1}, "reaction_energy_eV": {"HSE06": -0.98, "HISS": -1.22, "r²SCAN": -0.92, "RPBE": -1.22}, "eV over the neutral site alone and H₂ in the gas": {"start": {"HSE06": 0.12, "HISS": 0.25, "r²SCAN": 0.13, "RPBE": 0.51}, "top": {"HSE06": 2.25, "HISS": 2.49, "r²SCAN": 2.24, "RPBE": 2.38}, "end": {"HSE06": -0.86, "HISS": -0.97, "r²SCAN": -0.79, "RPBE": -0.71}}, "agreement_of_the_functionals": {"spread_of_the_barrier": "0.37 eV, or 17% of HSE06's barrier", "all_give_the_reaction_energy_one_sign": true}, "paths": {"HSE06": {"distance_along_it_angstrom": [0.0, 1.3, 2.54, 3.87, 5.19, 6.86, 8.52], "uncorrected_energy_eV": [0.0, 0.15, 0.66, 2.13, -0.38, -0.93, -0.98], "lengths_angstrom": {"Si55–Si73": [2.43, 2.44, 2.49, 2.78, 3.31, 3.51, 3.62], "Si55–H184": [3.03, 2.8, 2.52, 1.96, 1.43, 1.44, 1.45], "Si73–H185": [3.44, 2.91, 2.47, 1.68, 1.45, 1.45, 1.45], "H184–H185": [0.74, 0.74, 0.74, 1.01, 1.72, 1.94, 2.04]}}, "r²SCAN": {"distance_along_it_angstrom": [0.0, 1.23, 2.63, 3.92, 5.43, 6.82, 8.46], "uncorrected_energy_eV": [0.0, 0.11, 0.69, 2.11, -0.44, -0.85, -0.92], "lengths_angstrom": {"Si55–Si73": [2.43, 2.45, 2.5, 2.78, 3.34, 3.5, 3.61], "Si55–H184": [3.03, 2.84, 2.5, 1.97, 1.43, 1.44, 1.46], "Si73–H185": [3.39, 3.05, 2.53, 1.69, 1.46, 1.45, 1.46], "H184–H185": [0.74, 0.74, 0.74, 1.02, 1.79, 1.94, 2.1]}}}, "hydrogen's_vibrations_in_r²SCAN": {"moving_atoms_with_all_others_held": ["H184", "H185"], "harmonic_modes_per_cm": {"start": [196, 266, 356, 460, 533, 4458], "top": ["1212i", 609, 1083, 1187, 1815, 1958], "end": [805, 830, 879, 994, 2326, 2359], "H₂ in the gas": [4437]}, "zero_point_energy_to_add_eV": {"barrier": {"H": 0.024, "D": 0.017}, "top_over_H₂_in_the_gas": {"H": 0.14, "D": 0.1}, "reverse_barrier": {"H": -0.095, "D": -0.068}, "reaction_energy": {"H": 0.119, "D": 0.084}}}, "rates": {"about": "Estimates as (kT/h) exp(−barrier/kT), with any zero-point term above, and with no entropy or tunnelling. They are for atoms that already lie as at that end, so the supply of a reactant isn't in them. A barrier under 0.15 eV has none, nor has a path with no top between its ends, or an end that is held or that lies over a dip. The isotope ratio is from the harmonic partition functions of the modes above. An error of 0.1 eV is a factor of 18 at 125 °C, and of 6 at 400 °C.", "forward at 125 °C": {"log10_per_second": {"HSE06": -14.3, "HISS": -15.7, "r²SCAN": -14.1, "RPBE": -11.1}, "spread_in_decades": 4.6, "rate_over_that_with_D_for_every_moving_H": 1.7}, "forward at 400 °C": {"log10_per_second": {"HSE06": -3.0, "HISS": -3.8, "r²SCAN": -2.8, "RPBE": -1.0}, "spread_in_decades": 2.8, "rate_over_that_with_D_for_every_moving_H": 1.9}, "reverse at 125 °C": {"log10_per_second": {"HSE06": -25.2, "HISS": -29.7, "r²SCAN": -24.2, "RPBE": -25.1}, "spread_in_decades": 5.5, "rate_over_that_with_D_for_every_moving_H": 2.4}, "reverse at 400 °C": {"log10_per_second": {"HSE06": -9.4, "HISS": -12.0, "r²SCAN": -8.8, "RPBE": -9.4}, "spread_in_decades": 3.2, "rate_over_that_with_D_for_every_moving_H": 1.8}}, "electrons_in_HSE06": {"gap of monolayer MoS₂, eV": 2.12, "start": {"iao_charges": {"H184": 0.0, "H185": -0.01, "Si73": 1.37, "Si55": 1.39}, "localised orbitals over the valence edge of monolayer MoS₂": [{"eV": -2.0, "spin": "both", "filling": 1.0, "largest_shares": {"Si55": 0.24, "Si73": 0.23, "O146": 0.15, "O142": 0.06}}]}, "top": {"iao_charges": {"H184": 0.05, "H185": -0.14, "Si73": 1.54, "Si55": 1.31}, "localised orbitals over the valence edge of monolayer MoS₂": [{"eV": -0.16, "spin": "both", "filling": 1.0, "largest_shares": {"H185": 0.23, "Si55": 0.22, "H184": 0.17, "O146": 0.07}}]}, "end": {"iao_charges": {"H184": -0.18, "H185": -0.17, "Si73": 1.55, "Si55": 1.57}, "localised orbitals over the valence edge of monolayer MoS₂": [{"eV": -2.5, "spin": "both", "filling": 1.0, "largest_shares": {"H185": 0.19, "H184": 0.17, "O142": 0.11, "O168": 0.07}}]}}, "ends_in_HSE06": {"start": [{"atom": "H184", "bonds_angstrom": {"H185": 0.738}}, {"atom": "H185", "bonds_angstrom": {"H184": 0.738}}, {"atom": "Si73", "bonds_angstrom": {"O142": 1.629, "O90": 1.629, "O146": 1.649, "Si55": 2.43}, "bond_angles_degrees": [87.8, 100.9, 105.0, 111.9, 124.2, 124.6]}, {"atom": "Si55", "bonds_angstrom": {"O109": 1.61, "O160": 1.62, "O168": 1.65, "Si73": 2.43}, "bond_angles_degrees": [96.1, 105.9, 106.8, 107.6, 114.3, 124.3]}], "end": [{"atom": "H184", "bonds_angstrom": {"Si55": 1.451}}, {"atom": "H185", "bonds_angstrom": {"Si73": 1.452}}, {"atom": "Si73", "bonds_angstrom": {"H185": 1.452, "O142": 1.614, "O90": 1.62, "O146": 1.631}, "bond_angles_degrees": [104.1, 108.1, 108.2, 109.1, 112.6, 114.7]}, {"atom": "Si55", "bonds_angstrom": {"H184": 1.451, "O160": 1.604, "O109": 1.604, "O168": 1.619}, "bond_angles_degrees": [106.4, 107.6, 109.1, 110.9, 111.0, 111.9]}]}, "near_atoms_in_HSE06_angstrom": {"start": {"H185": [-1.87, 0.6, -0.29], "H184": [-1.78, 1.09, 0.25], "Si73": [1.35, 0.61, 0.9], "O134": [-0.47, -1.29, -1.44], "O142": [1.06, 1.57, -0.39], "O90": [2.27, -0.55, 0.21], "Si74": [-1.0, -2.29, -0.3], "O161": [0.16, -2.52, 0.81], "O112": [-2.33, -1.65, 0.34], "Si80": [0.88, 1.72, -2.0], "O159": [0.84, 0.35, -2.86], "Si55": [-0.22, 0.24, 2.71], "O130": [-0.57, 2.38, -2.18], "O146": [2.34, 1.34, 1.99], "O109": [-1.54, 1.16, 2.63], "O151": [-1.43, 3.39, 0.15], "O160": [-0.7, -1.22, 3.21], "Si51": [3.89, -0.53, 0.07], "Si59": [-1.42, 3.54, -1.46], "O136": [-3.37, 0.88, -2.2], "Si77": [1.13, -3.79, 1.17], "O168": [0.74, 0.84, 3.9], "Si54": [2.31, 1.1, 3.6], "O119": [4.43, 0.98, -0.12], "Si56": [-4.02, 2.3, -1.79], "Si89": [-2.59, 2.08, 3.44], "O155": [-4.38, 2.37, -0.2], "O115": [3.16, -0.24, 4.0], "Si88": [-1.68, -1.86, 4.32]}, "top, those over 0.1 Å from the start": {"H185": [0.0, 0.0, 0.0], "H184": [-0.1, 0.02, 1.0], "Si73": [1.35, 0.64, 0.76], "O134": [-0.41, -1.49, -1.57], "O142": [1.33, 1.75, -0.43], "O112": [-2.25, -1.6, 0.27], "O159": [0.92, 0.31, -2.79], "Si55": [-0.3, 0.19, 2.95], "O130": [-0.53, 2.3, -2.1], "O146": [2.15, 1.37, 2.0], "O109": [-1.62, 1.12, 2.88], "O151": [-1.44, 3.24, 0.24], "O160": [-0.79, -1.27, 3.5], "Si59": [-1.37, 3.46, -1.37], "O136": [-3.31, 0.88, -2.12], "O168": [0.71, 0.84, 4.07], "Si89": [-2.7, 2.08, 3.6], "Si88": [-1.81, -1.89, 4.57]}, "end, those over 0.1 Å from the start": {"H185": [0.06, 0.34, 0.75], "H184": [0.19, -0.73, 2.49], "Si73": [1.45, 0.74, 0.59], "O134": [-0.15, -1.1, -1.32], "O142": [1.52, 1.77, -0.65], "O90": [2.45, -0.46, 0.16], "Si74": [-0.82, -2.14, -0.29], "O161": [0.19, -2.5, 0.93], "O112": [-2.19, -1.5, 0.26], "Si80": [1.06, 1.87, -2.2], "O159": [0.95, 0.48, -3.0], "Si55": [-0.34, -0.02, 3.63], "O130": [-0.42, 2.5, -2.13], "O146": [1.99, 1.39, 1.98], "O109": [-1.63, 0.86, 3.25], "O151": [-1.44, 3.09, 0.32], "O160": [-0.72, -1.14, 4.72], "Si51": [4.06, -0.49, 0.02], "Si59": [-1.37, 3.47, -1.27], "O136": [-3.27, 0.81, -2.03], "O168": [0.77, 0.97, 4.27], "Si54": [2.21, 1.15, 3.56], "O119": [4.62, 1.01, -0.22], "Si56": [-3.95, 2.25, -1.7], "Si89": [-2.73, 1.88, 3.83], "O115": [3.07, -0.22, 3.82], "Si88": [-2.0, -2.0, 5.18]}}, "run_times": ["r²SCAN relaxation in our DFT code (183 atoms): 63 s on 16 vCPUs (AMD EPYC).", "r²SCAN single point with a search for lower states in our DFT code, 5 runs (182 to 184 atoms): 199 to 804 s each on 16 vCPUs (AMD EPYC, AMD EPYC 9755, Intel Xeon).", "sketches of the reaction's routes from a model of springs: 5 s on 2 vCPUs (AMD EPYC).", "searches for saddles and their ends with a learned potential, and not DFT (184 atoms): 55 s on one shared H100.", "r²SCAN single point in our DFT code, 3 runs (184 atoms): 25 to 91 s each on 16 vCPUs (AMD EPYC, Intel Xeon).", "r²SCAN relaxation of a reaction's end in our DFT code, 3 runs (182 to 184 atoms): 100 to 236 s each on 16 vCPUs (AMD EPYC, Intel Xeon).", "r²SCAN elastic band in our DFT code (184 atoms): 1,624 s on 16 vCPUs (Intel Xeon).", "HSE06 relaxation in our DFT code (183 atoms): 453 s on 16 vCPUs (AMD EPYC).", "HSE06 single point with a search for lower states in our DFT code, 5 runs (182 to 184 atoms): 909 to 2,269 s each on 16 vCPUs (AMD EPYC, Intel Xeon, Intel Xeon 6975P-C).", "HSE06 relaxation of a reaction's end in our DFT code, 3 runs (182 to 184 atoms): 390 to 730 s each on 16 vCPUs (AMD EPYC, Intel Xeon).", "HSE06 elastic band in our DFT code (184 atoms): 3,981 s on 16 vCPUs (AMD EPYC).", "HISS single point with a search for lower states in our DFT code, 5 runs (182 to 184 atoms): 1,029 to 2,515 s each on 16 vCPUs (AMD EPYC, Intel Xeon, Intel Xeon 6975P-C).", "RPBE single point with a search for lower states in our DFT code, 5 runs (182 to 184 atoms): 59 to 118 s each on 16 vCPUs (AMD EPYC, AMD EPYC 9R45, Intel Xeon).", "r²SCAN displacements of hydrogen in our DFT code, 3 runs (184 atoms): 233 to 633 s each on 16 vCPUs (AMD EPYC, Intel Xeon)."]}